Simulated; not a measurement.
{"formula": "MgSiAsP", "space_group": "I2_12_12_1", "property": "phonon spectrum", "method": {"name": "harmonic phonons by finite displacements in r²SCAN", "program": "The DFT code for the forces and phonopy 4.13 for the dynamical matrices, with our own scripts for the force constants, their interpolation and the sums", "known_error": "In our tests of r²SCAN on insulators without moments, the highest optical frequency at Γ, without any longitudinal shift, was typically 1.3% from the measured one (91 crystals) and the entropy at 298 K 1.2% (62), with nine in ten within about 6 and 4%, but one soft polar mode was 30% too low. Those tests had phonopy's usual interpolation, and not this one, which hasn't been tested against measurement. It's least sure for the softest sound waves, which it can make too stiff or too soft, and so for the displacements, above all in layers, chains or molecules."}, "notes": ["The force constants are from frozen waves at 5 distinct wavevectors, on a superlattice that is at least 11 Å across.", "The LO–TO splitting is from Born charges and ε∞ found by perturbation theory with r²SCAN.", "The optical frequencies at Γ are without the shift of the longitudinal modes.", "The sums over the modes are given whether or not the crystal survives to each temperature, and leave out anharmonicity and thermal expansion.", "An instability between the calculated wavevectors could be missed, as could a weak one to a uniform strain.", "The Debye temperature is that of a Debye spectrum with the same mean frequency, and can lie far from the usual one, which rests on the sound waves.", "Wavevectors q are in the reciprocal axes of the conventional cell.", "The remaining notes are on the crystal's structure and ground state.", "The gap in r²SCAN is typically 20 to 30% too narrow, by our tests."], "values": {"has_imaginary_modes": false, "highest_frequency_cm-1": 492, "optical_frequencies_at_gamma_cm-1": [104, 111, 139, 149, 155, 196, 218, 245, 280, 289, 297, 307, 311, 321, 348, 391, 396, 416, 434, 453, 463], "highest_longitudinal_frequency_at_gamma_cm-1": 492, "frequencies_at_zone_boundary_cm-1": {"q = (0, 1/2, 1/2)": [70, 85, 99, 112, 122, 144, 152, 178, 194, 198, 207, 267, 273, 287, 298, 310, 341, 362, 406, 409, 409, 436, 465, 475], "q = (0, 0, 1)": [72, 93, 97, 105, 112, 113, 125, 144, 151, 192, 255, 271, 289, 307, 318, 323, 333, 345, 382, 412, 440, 458, 463, 479], "q = (1/2, 1/2, 0)": [72, 75, 87, 91, 104, 125, 132, 155, 203, 227, 251, 266, 299, 301, 314, 318, 329, 330, 397, 413, 424, 438, 462, 468], "q = (1/2, 0, 1/2)": [73, 85, 99, 107, 134, 142, 163, 163, 182, 188, 234, 257, 284, 287, 298, 312, 346, 348, 387, 409, 425, 431, 470, 478]}, "dispersion_cm-1": {"(ζ, 0, 0)": {"ζ = 0": [0, 0, 0, 104, 111, 139, 149, 155, 196, 218, 245, 280, 297, 298, 307, 311, 330, 348, 391, 399, 416, 434, 453, 492], "ζ = 1/4*": [49, 54, 79, 106, 117, 139, 146, 156, 193, 206, 244, 271, 287, 299, 300, 316, 335, 346, 390, 407, 418, 427, 460, 488], "ζ = 1/2*": [73, 87, 91, 105, 137, 144, 156, 166, 181, 187, 244, 248, 284, 287, 300, 313, 344, 351, 387, 416, 416, 434, 467, 480], "ζ = 3/4*": [84, 87, 89, 105, 125, 131, 137, 141, 174, 202, 247, 254, 292, 299, 306, 314, 341, 351, 385, 410, 431, 455, 463, 475], "ζ = 1": [72, 93, 97, 105, 112, 113, 125, 144, 151, 192, 255, 271, 289, 307, 318, 323, 333, 345, 382, 412, 440, 458, 463, 479]}, "(0, ζ, 0)": {"ζ = 0": [0, 0, 0, 104, 111, 139, 149, 155, 196, 218, 245, 280, 289, 299, 311, 319, 321, 348, 396, 400, 416, 434, 463, 479], "ζ = 1/4*": [50, 53, 84, 97, 116, 137, 149, 163, 191, 207, 239, 273, 292, 295, 296, 308, 335, 356, 398, 404, 414, 432, 465, 478], "ζ = 1/2*": [77, 84, 89, 108, 125, 147, 150, 173, 191, 198, 217, 263, 275, 287, 301, 307, 341, 368, 398, 407, 416, 435, 465, 476], "ζ = 3/4*": [76, 92, 96, 104, 117, 126, 136, 153, 180, 194, 240, 262, 292, 297, 304, 309, 335, 366, 389, 409, 428, 450, 462, 477], "ζ = 1": [72, 93, 97, 105, 112, 113, 125, 144, 151, 192, 255, 271, 289, 307, 318, 323, 333, 345, 382, 412, 440, 458, 463, 479]}, "(0, 0, ζ)": {"ζ = 0": [0, 0, 0, 104, 111, 139, 149, 155, 196, 219, 245, 280, 289, 297, 307, 321, 331, 348, 391, 396, 416, 453, 457, 463], "ζ = 1/4*": [30, 30, 42, 102, 111, 136, 144, 151, 188, 221, 247, 276, 288, 300, 311, 323, 329, 347, 387, 405, 415, 456, 458, 464], "ζ = 1/2*": [56, 58, 81, 98, 110, 129, 132, 142, 170, 220, 251, 270, 287, 304, 316, 326, 328, 346, 384, 413, 419, 460, 460, 467], "ζ = 3/4*": [70, 81, 97, 103, 109, 118, 132, 136, 153, 206, 254, 269, 288, 306, 317, 324, 332, 345, 383, 412, 434, 459, 462, 475], "ζ = 1": [72, 93, 97, 105, 112, 113, 125, 144, 151, 192, 255, 271, 289, 307, 318, 323, 333, 345, 382, 412, 440, 458, 463, 479]}}, "density_of_states": {"bin_width_cm-1": 25, "percent_of_modes": [0, 1, 4, 8, 8, 9, 4, 3, 5, 4, 4, 9, 9, 5, 3, 4, 8, 4, 7, 1]}, "mean_frequency_cm-1": 262, "mean_frequency_by_element_cm-1": {"Mg": 243, "Si": 345, "As": 171, "P": 286}, "debye_temperature_of_the_mean_frequency_K": 502, "widest_gap_cm-1": 12, "branch_groups": [{"branches": 18, "range_cm-1": [0, 370], "kinetic_energy_percent": {"Mg": 33, "As": 31, "P": 24, "Si": 12}}, {"branches": 6, "range_cm-1": [382, 492], "kinetic_energy_percent": {"Si": 65, "P": 28}}], "zero_point_energy_meV_per_atom": 48.6, "vibrational_free_energy_meV_per_atom": {"50 K": 48, "100 K": 46, "200 K": 34, "298 K": 12, "600 K": -93, "1000 K": -291}, "vibrational_entropy_J_per_K_mol_atoms": {"50 K": 2.0, "100 K": 6.9, "200 K": 17.0, "298 K": 24.9, "600 K": 41.0, "1000 K": 53.4}, "isochoric_heat_capacity_J_per_K_mol_atoms": {"50 K": 4.3, "100 K": 10.5, "200 K": 18.3, "298 K": 21.4, "600 K": 24.0, "1000 K": 24.6}, "isochoric_specific_heat_at_298_K_J_per_g_K": 0.541, "mean_on_site_force_constant_N_per_m": {"Mg": 96, "Si": 225, "As": 173, "P": 179}, "rms_displacement_along_one_axis_at_298_K_Å": {"Mg": 0.11, "Si": 0.085, "As": 0.09, "P": 0.09}, "rms_displacement_along_one_axis_at_0_K_Å": {"Mg": 0.06, "Si": 0.049, "As": 0.042, "P": 0.05}, "rms_displacement_by_axis_at_298_K_Å": {"Mg": {"a": 0.103, "b": 0.103, "c": 0.122}, "Si": {"a": 0.085, "b": 0.085, "c": 0.084}, "As": {"a": 0.087, "b": 0.088, "c": 0.095}, "P": {"a": 0.088, "b": 0.085, "c": 0.095}}}, "structure": {"cell": {"a": 5.78, "b": 5.853, "c": 10.44}, "sites": [["Mg", "4c", 0, 0.25, 0.1172], ["Si", "4c", 0, 0.25, 0.621], ["As", "4a", 0.2838, 0, 0.25], ["P", "4b", 0.25, 0.5452, 0]], "relaxed_in": "r²SCAN", "starting_structure": "a calculated one, made by putting other elements into a structure from the Materials Project or the Crystallography Open Database and relaxing it with the learned potential PET-OMat"}, "ground_state": {"method": "r²SCAN", "program": "dft", "energy_above_hull_meV_per_atom": 5, "magnetic_order": "none"}, "notes_on_the_results": {"notes": ["For the interpolation, each force constant, apart from the dipoles' part, which is summed by Ewald's method, is shared among its pair's periodic images, with weights that fall as the seventh power of their distance, and the shares are then adjusted to meet Born and Huang's conditions of rotational invariance and zero stress. That leaves the modes at the superlattice's own wavevectors as they were calculated.", "The zone's boundary is listed only where a wave doubles the cell. The softest mode there has 55% of its kinetic energy on As, 15% on P, 15% on Mg and 14% on Si, and moves the atoms mostly along c. As moves furthest.", "The dispersion's lines are in the reciprocal axes of the conventional cell, and run from Γ up to the wave that doubles the primitive cell. A point with * is interpolated, which is least sure for the lowest branches, and can make a real mode imaginary, or an imaginary one real. At ζ = 0 the longitudinal modes have their shift for that direction."]}, "run_times": {"this_property": ["r²SCAN single point, 15 runs (8 atoms, 128 k-points): 13 to 19 s each on 4 vCPUs (AMD EPYC), summing to 4.3 min.", "r²SCAN single point, 44 runs (16 atoms, 64 k-points): 11 to 24 s each on 16 vCPUs (AMD EPYC), summing to 11 min.", "r²SCAN DFPT permittivity and Born charges with their ground state (8 atoms, 96 k-points, further k-points of its own for the field's response): 24 s on 16 vCPUs (AMD EPYC).", "phonopy, phonon spectrum and thermal properties from given force constants (8 atoms): 3 s on 4 vCPUs (AMD EPYC).", "phonopy, phonon spectrum and thermal properties from given force constants (8 atoms): 10 s on 1 vCPU (Intel Xeon).", "phonopy, phonon density of states from given force constants (8 atoms): 4 s on 1 vCPU (Intel Xeon).", "phonopy, phonon dispersion from given force constants (8 atoms): 1 s on 1 vCPU (Intel Xeon).", "Together these used 3.4 vCPU-hours."]}}